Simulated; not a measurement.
{"formula": "LiNH2", "space_group": "I-4", "property": "Pockels effect", "method": {"name": "r²SCAN perturbation theory for χ⁽²⁾, the Raman tensors, the Born charges and the vibrations at Γ, in a clamped cell at 0 K and at low optical frequency", "program": "The DFT code, with our own scripts for combining those by Veithen, Gonze and Ghosez's formula", "known_error": "In our tests on ten bulk crystals with gaps over 1.5 eV in r²SCAN, a main entry was typically 16% from the measured one and 0.6 to 1.3 times it, but three or four times off against films of AlN and GaN, and other entries were rougher."}, "notes": ["r is in Voigt's notation, with x, y and z along a, b and c. Symmetry gives the entries that aren't listed, and all change sign in the inverted crystal.", "Each largest value is over all polarisations of the light and directions of the field. The field's sense, which isn't given, is the one that makes r positive, and its parts' signs follow that.", "A field E changes the refractive index n by −n³rE/2.", "The groups that contain hydrogen are held in one orientation here. In a real crystal such groups often turn or are disordered, which can average their share of the effect away.", "The remaining notes are on the crystal's structure and ground state.", "The gap in r²SCAN is typically 20 to 30% too narrow, by our tests."], "caution": "The crystal's structure or ground state is in some doubt; see the notes after the results.", "values": {"largest_r_pm_per_V": 0.83, "largest_n3r_pm_per_V": 3.47, "largest_n3r_over_the_permittivity_along_the_field_pm_per_V": 0.58, "of_the_largest_r": {"light_polarised": "at θ = 90° from z and φ = 37° from x", "field": "along c", "electrons_part_pm_per_V": 0.18, "ions_part_pm_per_V": 0.66, "clamped_permittivity_along_the_field": 6.01, "vibrations_that_give_most": [{"frequency_cm-1": 441, "part_pm_per_V": 0.61, "kinetic_energy": "63% on Li, 25% on H and 12% on N"}, {"frequency_cm-1": 214, "part_pm_per_V": 0.28, "kinetic_energy": "49% on N, 29% on H and 21% on Li"}, {"frequency_cm-1": 475, "part_pm_per_V": -0.26, "kinetic_energy": "73% on Li and 24% on H"}]}, "r_pm_per_V": {"r63": 0.8, "r41": 0.36, "r51": -0.25, "r13": 0.23}, "electrons_parts_pm_per_V": {"r63": 0.21, "r41": 0.21, "r51": -0.09, "r13": -0.09}, "ions_parts_pm_per_V": {"r63": 0.59, "r41": 0.16, "r51": -0.17, "r13": 0.32}, "refractive_indices_for_light_polarised": {"across c": 1.608, "along c": 1.62}}, "structure": {"cell": {"a": 4.942, "c": 10.257}, "sites": [["Li", "2a", 0, 0, 0], ["Li", "2c", 0, 0.5, 0.25], ["Li", "4e", 0, 0, 0.2435], ["N", "8g", 0.2309, 0.255, 0.1341], ["H", "8g", 0.0836, 0.3325, 0.6248], ["H", "8g", 0.1099, 0.7292, 0.4412]], "relaxed_in": "r²SCAN", "starting_structure": "a measured one, of the deuterated compound, from the Crystallography Open Database"}, "ground_state": {"method": "r²SCAN", "program": "dft", "energy_above_hull_meV_per_atom": 0, "magnetic_order": "none"}, "notes_on_the_results": {"notes": ["The electrons' response keeps r²SCAN's own gap, which is about 3.9 eV on its k-mesh, though a mesh can miss the band edges. The cell is clamped, as above its acoustic resonances, so the part that a piezoelectric strain adds is left out.", "The product n³r is largest for about the same light and field as r.", "The ratio of n³r to the clamped permittivity along the field is largest for about the same light and field as r.", "The remaining notes are on the crystal's structure and ground state.", "Only estimates put some other structures of this formula higher, so one may still be lower. They rest partly on a stored DFT result in the DFT code's r²SCAN+rVV10, shifted by a fit to the scale of the DFT code's r²SCAN, and partly on structures that a learned potential relaxed, and DFT didn't."]}, "run_times": {"this_property": ["r²SCAN DFPT Raman tensors and χ⁽²⁾ with their ground state (16 atoms, 4×4×4 k-mesh, further k-points of its own for the field's response): 12 s on 16 vCPUs (AMD EPYC).", "r²SCAN DFPT Γ-point phonons, permittivity and Born charges with their ground state (16 atoms, 75 k-points, further k-points of its own for the field's response): 13 s on 16 vCPUs (AMD EPYC).", "Together these used 6.7 vCPU-minutes."]}}